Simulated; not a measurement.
{"formula": "NbB2", "space_group": "P6/mmm", "property": "relaxed structure and formation energy", "method": {"name": "r²SCAN", "program": "dft", "known_error": "On alloys and other crystals with few anions or none in our tests, it missed measured formation enthalpies by 0.05 eV per atom and volumes by 1.5% on average."}, "notes": ["A learned potential took the relaxation's first steps, and DFT finished it. No distortion of lower symmetry was looked for, except any that an order of spins or orbitals brings, so the crystal may be unstable against one.", "The hull is built from a list of measured and predicted phases of these elements, in the same method. Most of those were relaxed by a learned potential and then loosely by DFT, which in a few left the potential's cell as it was.", "In our tests the cohesive energies of 22 transition metals missed by 0.4 eV per atom on average, and a compound carries its elements' errors in proportion.", "The states at the Fermi level are averaged over about 0.1 eV.", "The formation energy is relative to bcc Nb and α-rhombohedral B.", "Our list of phases has no other structure of this formula, so none was compared."], "values": {"formation_energy_eV_per_atom": -0.754, "energy_above_hull_meV_per_atom": 0, "cohesive_energy_eV_per_atom": 7.03, "band_gap_eV": 0.0, "states_at_fermi_level_per_eV_per_atom": 0.33, "unenhanced_sommerfeld_coefficient_mJ_per_K2_per_mol_of_atoms": 0.78, "density_g_per_cm3": 6.87, "volume_Å3_per_atom": 9.23, "magnetic_order": "none", "dimensions_of_bonding": 3, "is_polar": false, "nearest_neighbours_Å": {"B–B": 1.79, "Nb–B": 2.44}, "neighbours": {"Nb": "12 B at 2.44 Å and 8 Nb (6 at 3.10 and 2 at 3.32 Å)", "B": "3 B at 1.79 Å and 6 Nb at 2.44 Å"}, "lowest_mixture_of_other_formulas": [{"formula": "Nb2B3", "space_group": "Cmcm", "share_of_atoms": 0.556, "formation_energy_eV_per_atom": -0.819, "structure_is_from": "the Materials Project"}, {"formula": "NbB3", "space_group": "C2/c", "share_of_atoms": 0.444, "formation_energy_eV_per_atom": -0.516, "structure_is_from": "OQMD"}], "energy_above_that_mixture_meV_per_atom": -69}, "measured": ["The measured enthalpy of formation is −0.622 ± 0.016 eV per atom, one of five measurements, from −0.60 to −0.85 eV, at 298 K, taken here to be of the form with space group P6/mmm (quoted by Peçanha et al., Intermetallics, 2007).", "The measured isotropic Young's modulus is 539 GPa, on a sintered polycrystal of about 97.7% density (Sairam et al., International Journal of Refractory Metals and Hard Materials, 2014).", "The measured hardness is 25.5 GPa, under a load of 0.29 N (quoted by Akopov, thesis, 2018).", "The measured Debye temperature is 846 K, from the low-temperature heat capacity, on an arc-melted sample (Hire et al., arXiv:2212.14869, 2022).", "The measured melting point is 3309 K (quoted by Pei et al., Advanced Science, 2026).", "The measured linear thermal expansion is 8.5 × 10⁻⁶/K, along c, at 300 K, by x-ray diffraction, on a powder (Lonnberg, Journal of the Less-Common Metals, 1988).", "The measured resistivity is 12 μΩ cm, at an unstated temperature, on a bulk sample (quoted by Magnuson et al., arXiv:2112.14099, 2021).", "The measured Sommerfeld coefficient is about 2.22 mJ/K² per mole of formula units, below 10 K, by relaxation calorimetry, on a polycrystal (Renosto et al., arXiv:1810.09976, 2018).", "The measured quadrupole coupling of its Nb atoms is 33.6 MHz, for ⁹³Nb, by nuclear magnetic resonance, on a powder (assessed by Bastow et al., Solid State Nuclear Magnetic Resonance, 2026).", "A measured enthalpy of formation is usually for about 298 K, and from the elements in their standard states. It includes zero-point motion and the heat that the compound and its elements take up from 0 K, which a calculated formation energy leaves out.", "Measured: Sommerfeld coefficient 0.777 mJ/(K²·mol of atoms).", "Measured: Sommerfeld coefficient 0.787 mJ/(K²·mol of atoms).", "Measured: band gap 0 eV (AlB2 type, a metal, no gap).", "Measured: cohesive energy 480.3 kcal/mol (derived from formation enthalpy at 298 K).", "Measured: cohesive energy 480.3 kcal/mol (derived from the formation enthalpy).", "Measured: cohesive energy 7.05 eV per atom (hexagonal, atomization energy from thermochemical data at 298 K).", "Measured: density 6.97 g/cm³ (hexagonal).", "Measured: density 6.98 g/cm³ (hexagonal).", "Measured: formation enthalpy -246.9 kJ/mol (hexagonal).", "Measured: formation enthalpy -60 kcal/mol (298 K).", "Measured: formation enthalpy -251.2 kJ/mol (298 K)."], "structure": {"cell": {"a": 3.103, "c": 3.322}, "sites": [["Nb", "1a", 0, 0, 0], ["B", "2d", "1/3", "2/3", 0.5]], "relaxed_in": "r²SCAN", "before_relaxation": {"source": "a calculated one from the Materials Project", "space_group": "P6/mmm", "cell": {"a": 3.111, "c": 3.345}, "sites": [["Nb", "1a", 0, 0, 0], ["B", "2d", "1/3", "2/3", 0.5]]}}, "notes_on_the_results": {"notes": ["The relaxed crystal is itself among the listed phases, one from the Materials Project, and the Materials Project or the COD lists a sample in its space group.", "No lower state came from starting with parallel spins."]}, "run_times": {"relaxation_and_ground_state": ["r²SCAN single point, 4 runs (3 atoms): from 1 s (11×11×11 k-mesh, light settings) to 6 s (11×11×11 k-mesh, spin-polarised, light settings) on 4 vCPUs (AMD EPYC), summing to 12 s.", "r²SCAN relaxation, 2 runs (3 atoms, 5 steps): 11 s (1,584 k-points) and 23 s (8,820 k-points) on 4 vCPUs (AMD EPYC).", "r²SCAN single point with band energies (3 atoms, 2,028 k-points, bands at 540 k-points): 7 s on 4 vCPUs (Intel Xeon).", "Together these used 3.5 vCPU-minutes."]}}